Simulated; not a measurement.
{"formula": "Cu6OF11", "space_group": "P1", "property": "magnetic ground state among collinear orders", "method": {"name": "r²SCAN", "program": "dft", "known_error": "On insulators without a U in our tests, it told rightly whether a magnet has a net moment or is an antiferromagnet in 124 of 135, missed measured ordered moments by 0.4 μB on average, and gave an order to 9 of 22 that really have none. Its competing phases and elements may have used any of our builds. Put on one zero, their energies agreed within 0.13 meV per atom in nine of ten, but about one magnetic run in fifty ended in another state."}, "notes": ["The moments are spins alone, and a site's is that within a sphere whose radius is about 0.4 of its atom's shortest bond.", "A label such as Cu1 counts that element's sites, in the structure's order."], "caution": "Some of these results are doubtful; see the notes after them.", "values": {"magnetic_order": "ferrimagnetic", "kind_of_order_is_decided_in_this_method": false, "net_moment_μB_per_formula_unit": 1.0, "magnetisation_T": 0.058, "site_moments_μB": {"Cu1": 0.74, "Cu2": 0.75, "Cu3": 0.93, "Cu4": -0.5, "Cu5": -0.72, "Cu6": -0.73, "O": 0.37}, "list_of_orders": [{"order": "the ground state's order (spins opposed in none of the Cu1–Cu1 pairs at 3.22 Å, all of the Cu3–Cu4 pairs at 3.30 Å, all of the Cu1–Cu6 pairs at 3.50 Å, all of the Cu1–Cu4 pairs at 3.50 Å, all of the Cu2–Cu6 pairs at 3.50 Å and all of the Cu1–Cu5 pairs at 3.51 Å)", "energy_meV_per_magnetic_atom": -40}, {"order": "spins opposed in none of the Cu1–Cu1 pairs at 3.22 Å, all of the Cu3–Cu4 pairs at 3.30 Å, all of the Cu1–Cu6 pairs at 3.50 Å, none of the Cu1–Cu4 pairs at 3.50 Å, none of the Cu2–Cu6 pairs at 3.50 Å and all of the Cu1–Cu5 pairs at 3.51 Å", "energy_meV_per_magnetic_atom": -34}, {"order": "spins opposed in all of the Cu1–Cu1 pairs at 3.22 Å, all of the Cu3–Cu4 pairs at 3.30 Å, all of the Cu1–Cu6 pairs at 3.50 Å, all of the Cu1–Cu4 pairs at 3.50 Å, all of the Cu2–Cu6 pairs at 3.50 Å and all of the Cu1–Cu5 pairs at 3.51 Å", "energy_meV_per_magnetic_atom": -34}, {"order": "parallel spins", "energy_meV_per_magnetic_atom": 0}]}, "structure": {"cell": {"a": 3.218, "b": 6.539, "c": 10.141, "alpha": 71.06, "beta": 84.96, "gamma": 84.87}, "sites": [["Cu", "1a", 0, 0, 0], ["Cu", "1a", 0.02, 0.3378, 0.329], ["Cu", "1a", 0.0201, 0.6614, 0.6825], ["Cu", "1a", 0.4889, 0.5051, 0.9881], ["Cu", "1a", 0.5131, 0.1687, 0.6657], ["Cu", "1a", 0.5297, 0.8339, 0.3385], ["O", "1a", 0.5074, 0.6123, 0.7985], ["F", "1a", 0.0341, 0.7054, 0.0031], ["F", "1a", 0.0576, 0.3751, 0.6683], ["F", "1a", 0.0697, 0.039, 0.3405], ["F", "1a", 0.4604, 0.0615, 0.864], ["F", "1a", 0.4696, 0.3986, 0.1882], ["F", "1a", 0.5162, 0.7308, 0.5372], ["F", "1a", 0.5484, 0.9385, 0.1396], ["F", "1a", 0.5635, 0.2774, 0.4672], ["F", "1a", 0.9469, 0.2978, 0.9908], ["F", "1a", 0.9736, 0.9658, 0.6632], ["F", "1a", 0.9863, 0.6307, 0.3294]], "relaxed_in": "r²SCAN", "starting_structure": "a calculated one from the Materials Project"}, "ground_state": {"method": "r²SCAN", "program": "dft", "energy_above_hull_meV_per_atom": 40}, "notes_on_the_results": {"notes": ["By their coarse meshes of k-points, the list's energies can be several meV off.", "The magnetic order is undecided, since the lowest states are too close to rank with confidence. One of them has opposed spins and no net moment, and the values are for another. Spins are parallel out to 3.22 Å, and opposed in all of the Cu3–Cu4 pairs at 3.30 Å and in all at 3.38 Å.", "This is the lowest state found from 59 collinear starts. The list's distances and energies, per Cu, are from rougher runs with fewer k-points, on one structure close to the final one. With the two compared states relaxed and with the full k-points, this state lies 22 meV per Cu below parallel spins. The list leaves out further states, from −31 up.", "Without a U, the gap in r²SCAN of a compound with moments on an open d shell can be several times too narrow."]}}